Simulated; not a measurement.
{"formula": "K6AgBr5", "space_group": "C2/m", "property": "spin–orbit splittings at the band edges", "method": {"name": "r²SCAN with spin–orbit coupling", "program": "dft", "known_error": "In our tests on 11 semiconductors with no atom heavier than tellurium, r²SCAN's split-off energies were typically 5% under the measured ones (in Carrier and Wei, arXiv:cond-mat/0403409), while its gaps are usually too narrow, and its spin splittings have had only one test against measurement (Sakano et al., arXiv:1205.3005)."}, "notes": ["The bands, and so the gap, were made self-consistent with spin–orbit coupling, with no atom moved.", "The crystal has an inversion, which with time reversal keeps every level twofold, so no band's spins are split.", "Coordinates of k are in the reciprocal axes of the conventional cell.", "The remaining notes are on the crystal's structure and ground state.", "r²SCAN+rVV10 puts Cu's and Ag's filled d levels too high, so such a compound's gap is typically 1 to 2 eV too narrow, and can close."], "values": {"r²SCAN_gap_without_the_coupling_eV": 3.11, "r²SCAN_gap_with_the_coupling_eV": 3.1, "valence_top_at": "zone-boundary point k = (0, 1, 0.5)", "conduction_bottom_at": "zone-boundary point k = (0, 0, 0.5)", "valence_spin_splitting_meV": 0, "valence_spin_splitting_coefficient_α_eV_Å": 0, "conduction_spin_splitting_meV": 0, "conduction_spin_splitting_coefficient_α_eV_Å": 0}, "structure": {"cell": {"a": 8.071, "b": 13.977, "c": 8.068, "beta": 109.48}, "sites": [["K", "4i", 0.2561, 0, 0.7464], ["K", "8j", 0.245, 0.3296, 0.7463], ["Ag", "2a", 0, 0, 0], ["Br", "2d", 0, 0.5, 0.5], ["Br", "4g", 0, 0.3332, 0], ["Br", "4h", 0, 0.1647, 0.5]], "relaxed_in": "r²SCAN+rVV10", "starting_structure": "a calculated one from the Alexandria database"}, "ground_state": {"method": "r²SCAN+rVV10", "program": "dft", "energy_above_hull_meV_per_atom": 59, "magnetic_order": "none"}, "notes_on_the_results": {"notes": ["Without the coupling, neither edge is a threefold level that lies clear of the other bands, so no split-off energy is given."]}, "run_times": {"this_property": ["r²SCAN single point, 2 runs (12 atoms): 13 s (3×3×3 k-mesh) and 24 s (96 k-points) on 4 vCPUs (Intel Xeon).", "r²SCAN single point with band energies, 2 runs (12 atoms, 3×3×3 k-mesh): 12 s (bands at 76 k-points) and 29 s (bands at 71 k-points) on 16 vCPUs (Intel Xeon).", "r²SCAN+SOC single point with band energies (12 atoms, 3×3×3 k-mesh, with a search for the band edges over many further k-points): 18 s on 16 vCPUs (Intel Xeon).", "Together these used 18 vCPU-minutes."]}}